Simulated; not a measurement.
{"formula": "TlPO3", "space_group": "P-42_1c", "property": "effective masses", "method": {"name": "r²SCAN without spin–orbit coupling or phonons, as the bare bands' conductivity masses, averaged over each edge's carriers at 300 K", "program": "The DFT code and BoltzTraP2 26.3.1", "known_error": "Without spin–orbit coupling, masses in compounds of Tl, Pb, Bi, Po or At can be far off, and in our tests on two lead chalcogenides were about four times the measured ones or more."}, "notes": ["A carrier's mass is the harmonic mean over directions.", "The distance to the next band is the least at one k-point, among the states within 0.1 eV of the edge.", "Spin–orbit coupling on its heavy atoms can change the masses markedly.", "Coordinates of k are in the reciprocal axes of the conventional cell.", "The remaining notes are on the crystal's structure and ground state.", "The gap in r²SCAN is typically 20 to 30% too narrow, by our tests.", "With spin–orbit coupling a gap in r²SCAN is usually too narrow, so it needn't be nearer the real one than the gap without."], "caution": "The crystal's structure or ground state is in some doubt; see the notes after the results.", "structure": {"cell": {"a": 7.613, "c": 11.148}, "sites": [["Tl", "4c", 0, 0, 0.167], ["Tl", "4d", 0, 0.5, 0.2251], ["P", "8e", 0.1531, 0.2201, 0.4675], ["O", "8e", 0.0563, 0.8024, 0.4466], ["O", "8e", 0.1177, 0.308, 0.037], ["O", "8e", 0.1982, 0.7697, 0.6547]], "relaxed_in": "r²SCAN", "starting_structure": "a calculated one from the Materials Project"}, "values": {"electron_mass_mₑ": 0.69, "electron_masses_by_direction_mₑ": {"in the ab plane": 0.83, "along c": 0.53}, "electron_density_of_states_mass_mₑ": 1.6, "effective_density_of_conduction_states_at_300_K_per_cm3": 5e+19, "conduction_bottom_at": "near k = (0.15, 0.15, 0)", "distance_to_the_next_conduction_band_eV": 0.12, "hole_mass_mₑ": 1.6, "hole_masses_by_direction_mₑ": {"in the ab plane": 1.2, "along c": 3.7}, "hole_density_of_states_mass_mₑ": 1.6, "effective_density_of_valence_states_at_300_K_per_cm3": 5.1e+19, "valence_top_at": "Γ", "distance_to_the_next_valence_band_eV": 0.0}, "ground_state": {"method": "r²SCAN", "program": "dft", "energy_above_hull_meV_per_atom": 0, "magnetic_order": "none"}, "notes_on_the_results": {"notes": ["The remaining notes are on the crystal's structure and ground state.", "The ground state's band edges weren't searched for again with spin–orbit coupling, so its gap with that may be too wide."]}, "run_times": {"this_property": ["r²SCAN single point with band energies, 6 runs (40 atoms, 18 k-points): from 20 s (bands at 16 k-points) to 2.3 min (bands at 205 k-points) on 16 vCPUs (AMD EPYC), summing to 8.2 min.", "BoltzTraP2, band interpolation and Boltzmann transport (40 atoms, 7 bands, 307 irreducible k-points): 5 s on 4 vCPUs (AMD EPYC).", "Together these used 2.2 vCPU-hours."]}}